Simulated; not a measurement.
{"series": "dissociative adsorption, as the strain changes (reaction: SiHCl₃(g) → SiHCl₂* + Cl*; crystal: Si₀.₅Ge₀.₅; face: (001)-2×1; cover of the other sites: H; at the two atoms of one dimer (bare Si and bare Si))", "what_changes": "the strain", "about": "These values are gathered from the members' own records, and the series may have further members that aren't given here. A pair of members is compared in the methods that have both. The methods disagree on it if two put it in opposite orders, each by more than any stated margin, and it's otherwise too close to tell if one is within that margin. Signs are counted likewise. A percentage is null where the mean size is within the margin. Agreement between methods doesn't show that they're right.", "quantities": [{"quantity": "the barrier from the lowest earlier minimum on the surface to the saddle, in eV", "methods_and_checks": ["Plane-wave PAW DFT on slabs in the DFT code, with no zero-point terms. A learned potential proposed the structures, r²SCAN+rVV10 converged them, and any other method is a single point on those. This sort of step missed our check against measurements. Against 3 measured activation energies of hydrides' and HCl's sticking on Si(001) and Ge(001), with zero-point terms added and the lowest of our mechanisms for each, r²SCAN+rVV10 was off by 0.33 eV on average (98% of their mean size), and too low in each. On the same structures the error was 0.26 eV (77%) in HSE06-D3(BJ), 0.21 eV (62%) in rev-vdW-DF2, 0.19 eV (57%) in RPBE. An apparent activation energy of sticking is only a rough measure of the saddle's energy from the gas. RPBE has no dispersion term, so can put a state that dispersion binds, as it does a large adsorbed molecule, far too high. The methods' agreement is therefore also counted without it."], "members": [{"member": "that of growth on Si", "r²SCAN+rVV10": 0.25, "HSE06-D3(BJ)": 0.24, "rev-vdW-DF2": 0.28, "RPBE": 0.2, "ωB97M-V": 0.28}, {"member": "none", "r²SCAN+rVV10": 0.26, "HSE06-D3(BJ)": 0.25, "rev-vdW-DF2": 0.28, "RPBE": 0.18, "ωB97M-V": 0.26}], "agreement": {"margin": 0.03, "all methods but RPBE": {"on_each_member's_sign": {"agree": 2, "disagree": 0}, "on_each_pair's_order": {"agree": 0, "disagree": 0, "too_close_to_tell": 1}}, "all methods": {"on_each_member's_sign": {"agree": 2, "disagree": 0}, "on_each_pair's_order": {"agree": 0, "disagree": 0, "too_close_to_tell": 1}}, "HSE06-D3(BJ) against r²SCAN+rVV10": {"on_each_member's_sign": {"agree": 2, "disagree": 0}, "on_each_pair's_order": {"agree": 0, "disagree": 0, "too_close_to_tell": 1}, "mean_difference": -0.01, "mean_absolute_difference_as_percent_of_the_mean_size": 3.9, "mean_absolute_difference_in_changes_between_members_as_percent_of_their_mean_size": null}, "rev-vdW-DF2 against r²SCAN+rVV10": {"on_each_member's_sign": {"agree": 2, "disagree": 0}, "on_each_pair's_order": {"agree": 0, "disagree": 0, "too_close_to_tell": 1}, "mean_difference": 0.025, "mean_absolute_difference_as_percent_of_the_mean_size": 9.8, "mean_absolute_difference_in_changes_between_members_as_percent_of_their_mean_size": null}, "ωB97M-V against r²SCAN+rVV10": {"on_each_member's_sign": {"agree": 2, "disagree": 0}, "on_each_pair's_order": {"agree": 0, "disagree": 0, "too_close_to_tell": 1}, "mean_difference": 0.015, "mean_absolute_difference_as_percent_of_the_mean_size": 5.9, "mean_absolute_difference_in_changes_between_members_as_percent_of_their_mean_size": null}, "RPBE against r²SCAN+rVV10": {"on_each_member's_sign": {"agree": 2, "disagree": 0}, "on_each_pair's_order": {"agree": 0, "disagree": 0, "too_close_to_tell": 1}, "mean_difference": -0.065, "mean_absolute_difference_as_percent_of_the_mean_size": 25.5, "mean_absolute_difference_in_changes_between_members_as_percent_of_their_mean_size": null}}}, {"quantity": "the largest rise on the whole way from the reactants to the products, any desorption included, in eV", "methods_and_checks": ["Plane-wave PAW DFT on slabs in the DFT code, with no zero-point terms. A learned potential proposed the structures, r²SCAN+rVV10 converged them, and any other method is a single point on those. This sort of step missed our check against measurements. Against 3 measured activation energies of hydrides' and HCl's sticking on Si(001) and Ge(001), with zero-point terms added and the lowest of our mechanisms for each, r²SCAN+rVV10 was off by 0.33 eV on average (98% of their mean size), and too low in each. On the same structures the error was 0.26 eV (77%) in HSE06-D3(BJ), 0.21 eV (62%) in rev-vdW-DF2, 0.19 eV (57%) in RPBE. An apparent activation energy of sticking is only a rough measure of the saddle's energy from the gas. RPBE has no dispersion term, so can put a state that dispersion binds, as it does a large adsorbed molecule, far too high. The methods' agreement is therefore also counted without it."], "members": [{"member": "that of growth on Si", "r²SCAN+rVV10": 0.25, "HSE06-D3(BJ)": 0.24, "rev-vdW-DF2": 0.28, "RPBE": 0.49, "ωB97M-V": 0.28}, {"member": "none", "r²SCAN+rVV10": 0.26, "HSE06-D3(BJ)": 0.25, "rev-vdW-DF2": 0.28, "RPBE": 0.46, "ωB97M-V": 0.26}], "agreement": {"margin": 0.03, "all methods but RPBE": {"on_each_member's_sign": {"agree": 2, "disagree": 0}, "on_each_pair's_order": {"agree": 0, "disagree": 0, "too_close_to_tell": 1}}, "all methods": {"on_each_member's_sign": {"agree": 2, "disagree": 0}, "on_each_pair's_order": {"agree": 0, "disagree": 0, "too_close_to_tell": 1}}, "HSE06-D3(BJ) against r²SCAN+rVV10": {"on_each_member's_sign": {"agree": 2, "disagree": 0}, "on_each_pair's_order": {"agree": 0, "disagree": 0, "too_close_to_tell": 1}, "mean_difference": -0.01, "mean_absolute_difference_as_percent_of_the_mean_size": 3.9, "mean_absolute_difference_in_changes_between_members_as_percent_of_their_mean_size": null}, "rev-vdW-DF2 against r²SCAN+rVV10": {"on_each_member's_sign": {"agree": 2, "disagree": 0}, "on_each_pair's_order": {"agree": 0, "disagree": 0, "too_close_to_tell": 1}, "mean_difference": 0.025, "mean_absolute_difference_as_percent_of_the_mean_size": 9.8, "mean_absolute_difference_in_changes_between_members_as_percent_of_their_mean_size": null}, "ωB97M-V against r²SCAN+rVV10": {"on_each_member's_sign": {"agree": 2, "disagree": 0}, "on_each_pair's_order": {"agree": 0, "disagree": 0, "too_close_to_tell": 1}, "mean_difference": 0.015, "mean_absolute_difference_as_percent_of_the_mean_size": 5.9, "mean_absolute_difference_in_changes_between_members_as_percent_of_their_mean_size": null}, "RPBE against r²SCAN+rVV10": {"on_each_member's_sign": {"agree": 2, "disagree": 0}, "on_each_pair's_order": {"agree": 0, "disagree": 0, "too_close_to_tell": 1}, "mean_difference": 0.22, "mean_absolute_difference_as_percent_of_the_mean_size": 86.3, "mean_absolute_difference_in_changes_between_members_as_percent_of_their_mean_size": null}}}, {"quantity": "the saddle's energy from the gas, in eV", "methods_and_checks": ["Plane-wave PAW DFT on slabs in the DFT code, with no zero-point terms. A learned potential proposed the structures, r²SCAN+rVV10 converged them, and any other method is a single point on those. This sort of step missed our check against measurements. Against 3 measured activation energies of hydrides' and HCl's sticking on Si(001) and Ge(001), with zero-point terms added and the lowest of our mechanisms for each, r²SCAN+rVV10 was off by 0.33 eV on average (98% of their mean size), and too low in each. On the same structures the error was 0.26 eV (77%) in HSE06-D3(BJ), 0.21 eV (62%) in rev-vdW-DF2, 0.19 eV (57%) in RPBE. An apparent activation energy of sticking is only a rough measure of the saddle's energy from the gas. RPBE has no dispersion term, so can put a state that dispersion binds, as it does a large adsorbed molecule, far too high. The methods' agreement is therefore also counted without it."], "members": [{"member": "that of growth on Si", "r²SCAN+rVV10": -0.15, "HSE06-D3(BJ)": -0.36, "rev-vdW-DF2": -0.12, "RPBE": 0.49, "ωB97M-V": -0.25}, {"member": "none", "r²SCAN+rVV10": -0.15, "HSE06-D3(BJ)": -0.34, "rev-vdW-DF2": -0.12, "RPBE": 0.46, "ωB97M-V": -0.26}], "agreement": {"margin": 0.03, "all methods but RPBE": {"on_each_member's_sign": {"agree": 2, "disagree": 0}, "on_each_pair's_order": {"agree": 0, "disagree": 0, "too_close_to_tell": 1}}, "all methods": {"on_each_member's_sign": {"agree": 0, "disagree": 2}, "on_each_pair's_order": {"agree": 0, "disagree": 0, "too_close_to_tell": 1}}, "HSE06-D3(BJ) against r²SCAN+rVV10": {"on_each_member's_sign": {"agree": 2, "disagree": 0}, "on_each_pair's_order": {"agree": 0, "disagree": 0, "too_close_to_tell": 1}, "mean_difference": -0.2, "mean_absolute_difference_as_percent_of_the_mean_size": 133.3, "mean_absolute_difference_in_changes_between_members_as_percent_of_their_mean_size": null}, "rev-vdW-DF2 against r²SCAN+rVV10": {"on_each_member's_sign": {"agree": 2, "disagree": 0}, "on_each_pair's_order": {"agree": 0, "disagree": 0, "too_close_to_tell": 1}, "mean_difference": 0.03, "mean_absolute_difference_as_percent_of_the_mean_size": 20.0, "mean_absolute_difference_in_changes_between_members_as_percent_of_their_mean_size": null}, "ωB97M-V against r²SCAN+rVV10": {"on_each_member's_sign": {"agree": 2, "disagree": 0}, "on_each_pair's_order": {"agree": 0, "disagree": 0, "too_close_to_tell": 1}, "mean_difference": -0.105, "mean_absolute_difference_as_percent_of_the_mean_size": 70.0, "mean_absolute_difference_in_changes_between_members_as_percent_of_their_mean_size": null}, "RPBE against r²SCAN+rVV10": {"on_each_member's_sign": {"agree": 0, "disagree": 2}, "on_each_pair's_order": {"agree": 0, "disagree": 0, "too_close_to_tell": 1}, "mean_difference": 0.625, "mean_absolute_difference_as_percent_of_the_mean_size": 416.7, "mean_absolute_difference_in_changes_between_members_as_percent_of_their_mean_size": null}}}, {"quantity": "the adsorption energy, in eV", "methods_and_checks": ["Plane-wave PAW DFT on slabs in the DFT code, with no zero-point terms. A learned potential proposed the structures, r²SCAN+rVV10 converged them, and any other method is a single point on those. This sort of step missed our check against measurements. Against 3 measured activation energies of hydrides' and HCl's sticking on Si(001) and Ge(001), with zero-point terms added and the lowest of our mechanisms for each, r²SCAN+rVV10 was off by 0.33 eV on average (98% of their mean size), and too low in each. On the same structures the error was 0.26 eV (77%) in HSE06-D3(BJ), 0.21 eV (62%) in rev-vdW-DF2, 0.19 eV (57%) in RPBE. An apparent activation energy of sticking is only a rough measure of the saddle's energy from the gas. RPBE has no dispersion term, so can put a state that dispersion binds, as it does a large adsorbed molecule, far too high. The methods' agreement is therefore also counted without it."], "members": [{"member": "that of growth on Si", "r²SCAN+rVV10": -0.41, "HSE06-D3(BJ)": -0.6, "rev-vdW-DF2": -0.4, "RPBE": 0.29, "ωB97M-V": -0.53}, {"member": "none", "r²SCAN+rVV10": -0.4, "HSE06-D3(BJ)": -0.59, "rev-vdW-DF2": -0.4, "RPBE": 0.28, "ωB97M-V": -0.52}], "agreement": {"margin": 0.03, "all methods but RPBE": {"on_each_member's_sign": {"agree": 2, "disagree": 0}, "on_each_pair's_order": {"agree": 0, "disagree": 0, "too_close_to_tell": 1}}, "all methods": {"on_each_member's_sign": {"agree": 0, "disagree": 2}, "on_each_pair's_order": {"agree": 0, "disagree": 0, "too_close_to_tell": 1}}, "HSE06-D3(BJ) against r²SCAN+rVV10": {"on_each_member's_sign": {"agree": 2, "disagree": 0}, "on_each_pair's_order": {"agree": 0, "disagree": 0, "too_close_to_tell": 1}, "mean_difference": -0.19, "mean_absolute_difference_as_percent_of_the_mean_size": 46.9, "mean_absolute_difference_in_changes_between_members_as_percent_of_their_mean_size": null}, "rev-vdW-DF2 against r²SCAN+rVV10": {"on_each_member's_sign": {"agree": 2, "disagree": 0}, "on_each_pair's_order": {"agree": 0, "disagree": 0, "too_close_to_tell": 1}, "mean_difference": 0.005, "mean_absolute_difference_as_percent_of_the_mean_size": 1.2, "mean_absolute_difference_in_changes_between_members_as_percent_of_their_mean_size": null}, "ωB97M-V against r²SCAN+rVV10": {"on_each_member's_sign": {"agree": 2, "disagree": 0}, "on_each_pair's_order": {"agree": 0, "disagree": 0, "too_close_to_tell": 1}, "mean_difference": -0.12, "mean_absolute_difference_as_percent_of_the_mean_size": 29.6, "mean_absolute_difference_in_changes_between_members_as_percent_of_their_mean_size": null}, "RPBE against r²SCAN+rVV10": {"on_each_member's_sign": {"agree": 0, "disagree": 2}, "on_each_pair's_order": {"agree": 0, "disagree": 0, "too_close_to_tell": 1}, "mean_difference": 0.69, "mean_absolute_difference_as_percent_of_the_mean_size": 170.4, "mean_absolute_difference_in_changes_between_members_as_percent_of_their_mean_size": null}}}, {"quantity": "the reaction energy, in eV", "methods_and_checks": ["Plane-wave PAW DFT on slabs in the DFT code, with no zero-point terms. A learned potential proposed the structures, r²SCAN+rVV10 converged them, and any other method is a single point on those. This sort of step missed our check against measurements. Against 3 measured activation energies of hydrides' and HCl's sticking on Si(001) and Ge(001), with zero-point terms added and the lowest of our mechanisms for each, r²SCAN+rVV10 was off by 0.33 eV on average (98% of their mean size), and too low in each. On the same structures the error was 0.26 eV (77%) in HSE06-D3(BJ), 0.21 eV (62%) in rev-vdW-DF2, 0.19 eV (57%) in RPBE. An apparent activation energy of sticking is only a rough measure of the saddle's energy from the gas. RPBE has no dispersion term, so can put a state that dispersion binds, as it does a large adsorbed molecule, far too high. The methods' agreement is therefore also counted without it."], "members": [{"member": "that of growth on Si", "r²SCAN+rVV10": -2.42, "HSE06-D3(BJ)": -2.64, "rev-vdW-DF2": -2.2, "RPBE": -1.4, "ωB97M-V": -2.58}, {"member": "none", "r²SCAN+rVV10": -2.43, "HSE06-D3(BJ)": -2.64, "rev-vdW-DF2": -2.23, "RPBE": -1.46, "ωB97M-V": -2.61}], "agreement": {"margin": 0.03, "all methods but RPBE": {"on_each_member's_sign": {"agree": 2, "disagree": 0}, "on_each_pair's_order": {"agree": 0, "disagree": 0, "too_close_to_tell": 1}}, "all methods": {"on_each_member's_sign": {"agree": 2, "disagree": 0}, "on_each_pair's_order": {"agree": 0, "disagree": 0, "too_close_to_tell": 1}}, "HSE06-D3(BJ) against r²SCAN+rVV10": {"on_each_member's_sign": {"agree": 2, "disagree": 0}, "on_each_pair's_order": {"agree": 0, "disagree": 0, "too_close_to_tell": 1}, "mean_difference": -0.215, "mean_absolute_difference_as_percent_of_the_mean_size": 8.9, "mean_absolute_difference_in_changes_between_members_as_percent_of_their_mean_size": null}, "rev-vdW-DF2 against r²SCAN+rVV10": {"on_each_member's_sign": {"agree": 2, "disagree": 0}, "on_each_pair's_order": {"agree": 0, "disagree": 0, "too_close_to_tell": 1}, "mean_difference": 0.21, "mean_absolute_difference_as_percent_of_the_mean_size": 8.7, "mean_absolute_difference_in_changes_between_members_as_percent_of_their_mean_size": null}, "ωB97M-V against r²SCAN+rVV10": {"on_each_member's_sign": {"agree": 2, "disagree": 0}, "on_each_pair's_order": {"agree": 0, "disagree": 0, "too_close_to_tell": 1}, "mean_difference": -0.17, "mean_absolute_difference_as_percent_of_the_mean_size": 7.0, "mean_absolute_difference_in_changes_between_members_as_percent_of_their_mean_size": null}, "RPBE against r²SCAN+rVV10": {"on_each_member's_sign": {"agree": 2, "disagree": 0}, "on_each_pair's_order": {"agree": 0, "disagree": 0, "too_close_to_tell": 1}, "mean_difference": 0.995, "mean_absolute_difference_as_percent_of_the_mean_size": 41.0, "mean_absolute_difference_in_changes_between_members_as_percent_of_their_mean_size": null}}}]}